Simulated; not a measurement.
{"material": "amorphous Si₇₃Ge₂₇ oxide", "nominal_atomic_percent": {"Ge": 9.0, "O": 66.67, "Si": 24.33}, "how_its_cells_were_made": "The learned potential PET-MAD-S 1.6 cooled 6 melts of about 100 atoms (starting temperature 4200 to 4500 K) at 93 to 99 K/ps, with its pressure corrected to DFT's, to 45% of their starting temperature, and then to 300 K in a few ps. VASP, in r²SCAN+rVV10 without spin, then relaxed each glass's atoms and volume at 0 K. Springs kept the hot anions from pairing. So fast a quench leaves more disorder than a real glass has, and the composition may really crystallise or unmix.", "cell": "Number 4 of 6. One cell's values scatter about the glass's.", "atoms_in_the_cell": {"Ge": 9, "O": 68, "Si": 25}, "structure": {"method": "A learned potential's quench, last relaxed in r²SCAN+rVV10 by our DFT code.", "cubic_cell_side_angstrom": 11.713, "positions_angstrom": {"Ge": [[10.8, 9.73, 1.51], [10.58, 3.31, 0.27], [1.94, 4.43, 7.04], [1.39, 7.0, 4.01], [2.34, 10.04, 6.85], [4.43, 6.52, 9.98], [8.21, 9.75, 11.52], [11.62, 4.21, 3.4], [5.31, 2.54, 0.78]], "O": [[4.76, 9.8, 10.55], [10.57, 10.89, 5.43], [0.11, 7.55, 5.05], [1.25, 3.66, 8.44], [3.32, 10.27, 5.44], [5.39, 7.34, 11.21], [8.23, 9.41, 9.83], [0.44, 5.22, 6.34], [9.63, 6.52, 6.02], [2.86, 5.83, 7.52], [9.47, 8.93, 0.7], [8.28, 2.93, 9.43], [11.43, 7.48, 7.64], [8.4, 11.47, 11.6], [4.99, 11.57, 3.87], [4.9, 2.48, 4.41], [2.22, 1.9, 2.15], [2.09, 8.31, 6.78], [4.6, 0.71, 6.31], [0.28, 5.87, 9.58], [9.58, 7.14, 9.42], [4.96, 7.94, 3.77], [7.23, 5.14, 10.39], [4.6, 7.55, 6.36], [0.52, 0.56, 3.96], [5.71, 1.31, 1.92], [5.8, 9.81, 5.62], [9.09, 2.89, 6.73], [7.03, 7.43, 5.52], [2.06, 4.37, 1.05], [11.06, 3.46, 1.93], [1.19, 3.24, 4.05], [7.77, 4.89, 7.83], [2.32, 8.2, 3.13], [10.71, 11.43, 1.25], [4.43, 3.66, 1.85], [0.04, 8.33, 10.19], [7.15, 1.33, 4.08], [6.71, 2.82, 11.55], [11.38, 1.71, 6.15], [6.72, 9.35, 0.58], [2.28, 9.37, 10.77], [10.9, 9.45, 3.2], [8.74, 1.39, 1.93], [0.54, 5.8, 3.04], [10.34, 4.22, 8.57], [3.62, 7.83, 9.14], [2.65, 6.34, 5.05], [10.16, 1.71, 11.48], [9.6, 1.61, 4.41], [0.08, 3.64, 10.81], [7.05, 7.26, 8.83], [8.65, 8.59, 7.35], [3.16, 3.26, 6.43], [8.78, 11.01, 3.49], [5.24, 5.51, 8.81], [4.29, 8.87, 1.38], [2.68, 1.3, 4.77], [3.72, 2.26, 0.0], [3.63, 6.4, 1.85], [1.65, 6.96, 0.18], [10.44, 3.99, 4.69], [1.09, 11.22, 6.6], [3.12, 10.32, 8.4], [0.59, 9.15, 0.95], [9.03, 8.81, 4.81], [3.51, 5.43, 10.96], [9.07, 4.15, 0.05]], "Si": [[6.85, 5.67, 8.91], [0.08, 0.23, 5.53], [2.99, 3.05, 1.27], [2.72, 5.82, 0.62], [8.41, 8.13, 8.87], [5.27, 8.86, 0.08], [3.85, 2.03, 5.59], [3.84, 7.86, 2.57], [8.55, 0.9, 3.46], [11.26, 6.63, 6.27], [10.15, 2.61, 5.53], [4.73, 11.04, 5.37], [3.08, 7.06, 6.47], [11.18, 7.2, 9.2], [9.48, 0.62, 0.72], [9.84, 10.05, 4.26], [1.63, 1.73, 3.65], [1.15, 8.41, 11.37], [5.61, 8.2, 5.27], [8.87, 3.7, 8.11], [7.84, 3.71, 10.8], [8.57, 7.78, 5.94], [5.64, 1.3, 3.54], [3.46, 9.37, 9.67], [0.05, 4.3, 9.33]]}}, "density": {"method": "The volume that VASP's r²SCAN+rVV10 gave after the learned potential's quench.", "known_error": "It was 4% from the measured density (root mean square) in 45 oxide glasses and dense films.", "caution": "Some of these results are doubtful; see the notes after them.", "g_per_cm3": 2.53, "notes_on_the_results": {"caution": ["In this cell, 10% of the volume lies over 2.2 Å from any atom, where another cell of this glass has 3%. Such holes can put the density, the conductivity and the dielectric constants far under a dense film's."]}}, "thermal_conductivity": {"method": "Calculated by the harmonic theory of Allen and Feldman, in r²SCAN+rVV10 without spin, by our plane-wave PAW DFT code. That relaxed the cell's atoms again at its volume, to 0.003 eV/Å, and found its force constants by perturbation theory, at 500 eV and Γ. They were interpolated to 4×4×4 wavevectors, with the long-ranged forces of the Born charges. A mode's diffusivity sums its couplings to the others by the heat flux, and we gave that sum's delta function a Gaussian's standard deviation of 1.4 meV, which is four spacings of the lower half of the modes. The modes have Bose–Einstein statistics, and the structure is frozen at every temperature. Anharmonicity, the long free paths of sound waves, any electrons' heat and a film's interfaces are left out.", "known_error": "It usually reads low, and it failed its check on films. For about 55 bulk oxide glasses at room temperature, it gave a median 0.8 of the measured value, and 0.65 to 1.1 for eight in ten. About a quarter of those were measured as diffusivities, which we multiplied by our own heat capacities. For 19 oxide and nitride films the median was 0.8 too, but that range was 0.5 to 1.6, and it predicted the changes between one laboratory's films no better than assuming none. In–Zn and In–Ga–Zn oxides read 0.45 to 0.75, and no oxide of Hf or Zr could be checked. Other temperatures are nearly unchecked, and the cold values can be much lower still, as Si₃N₄'s was at 100 K.", "at_300_k_w_per_m_k": 0.682, "along_x_y_and_z_at_300_k_w_per_m_k": [0.743, 0.589, 0.715], "by_temperature_w_per_m_k": {"100 K": 0.388, "150 K": 0.507, "200 K": 0.585, "250 K": 0.641, "300 K": 0.682, "400 K": 0.741, "500 K": 0.778, "600 K": 0.803}}, "dielectric_response": {"method": "Perturbation theory in r²SCAN+rVV10 by our DFT code, on a shifted 2×2×2 mesh, with the ions' part from the harmonic modes at Γ. One soft mode can dominate that part in a cell.", "known_error": "These weren't themselves checked against measurements. In 356 oxide cells both constants were a median 2% above those of a method in VASP, whose static constant erred by about 25% against measured oxides. That one was 1.6 to 1.8 times too high for five of nine films with much La or Zr, and only 0.4 to 0.6 of the four highest measured constants, those of Nb₂O₅, SrTa₂O₆, LaLuO₃ and a bismuth borate.", "electronic_dielectric_constant": 2.2, "static_dielectric_constant": 4.02, "mean_born_charges_e": {"Ge": 3.17, "O": -1.58, "Si": 3.16}}, "run_times": ["r²SCAN+rVV10 relaxation, perturbation theory with a field and Allen–Feldman sums in our DFT code (102 atoms): 587 s on 16 vCPUs (AMD EPYC)."]}